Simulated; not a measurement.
{"formula": "Sn3Bi", "space_group": "Immm", "property": "Bader charges", "method": {"name": "r²SCAN+rVV10, with Bader's analysis of the density", "program": "our DFT code", "known_error": "In our tests on over 100 crystals, our DFT code's and VASP's mean charges of an element differed by 0.01 e in the median, and by about 0.3 e at most, in perchlorates, where our DFT code's match a calculation with all the electrons."}, "notes": ["A Bader charge is not an oxidation state: in a salt it's usually smaller, and in an alloy it also counts how the atoms share the space.", "Our own script averages the atoms' charges, and gives any maximum of the density on a bond between two like atoms of a non-metal or metalloid to those atoms.", "Electrons between the atoms, as in an electride, count as an atom's unless the density has a maximum there.", "The values leave out spin–orbit coupling."], "structure": {"cell": {"a": 3.27, "b": 5.669, "c": 12.356}, "sites": [["Sn", "2a", 0, 0, 0], ["Sn", "4i", 0, 0, 0.2448], ["Bi", "2c", 0.5, 0.5, 0]], "relaxed_in": "r²SCAN+rVV10", "starting_structure": "a calculated one from the Alexandria database"}, "values": {"mean_charges_e": {"Sn": 0.03, "Bi": -0.09}, "mean_basin_volumes_Å3": {"Sn": 27.9, "Bi": 30.8}}, "ground_state": {"method": "r²SCAN+rVV10", "program": "our DFT code", "energy_above_hull_meV_per_atom": 98, "magnetic_order": "none"}, "notes_on_the_results": {"notes": ["The remaining notes are on the crystal's structure and ground state.", "The crystal's relaxation began in space group Imm2 with 4 atoms in the primitive cell, and ended within 0.03 Å of the higher symmetry of space group Immm."]}, "run_times": {"this_property": ["Our DFT code, r²SCAN+rVV10 single point with Bader charges (4 atoms, 2,000 k-points): 10 s on 16 vCPUs (AMD EPYC)."]}}